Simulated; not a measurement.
{"material": "amorphous SiO₂/largely crystalline HfO₂ with an oxide layer of 75% Sn and 25% Sr", "family": "dipole layers between amorphous silica and largely crystalline hafnia", "design": {"dopant": "Sr", "codopant": "Sn", "share": 75}, "added_cations_1e14_per_cm2": {"Sn": 5.44, "Sr": 1.81}, "method": "Learned potentials made this structure. NEP89 quenched the two films, and PET-MAD relaxed them, and then, with every mass set to 25 u, melted the middle of the stack at 5000 K, held it at 3200 K for 4.5 ps, cooled it to 1400 K in 9 ps and then to 100 K, and relaxed it. r²SCAN at 500 eV (PAW, Γ point, dipole correction) then relaxed it for up to 12 steps, towards 0.12 eV/Å. Atoms tagged 0 stayed where the potentials put them, and those tagged 2 moved as one body. The undoped stacks' and crystalline oxides' values were calculated beforehand in the DFT code, with the same PAW files. A threshold shift is the vacuum step of a blank, which is the same stack with a layer of HfO₂, less this stack's.", "check_against_measurements": "This method missed its check: for six elements, differences between mean shifts were 0.32 V off, where 0.25 was allowed and predicting no change gives 0.44. That supports a large change's direction, and not its size. The other quantities are unchecked. No measured shift was compared for Sn. Measured with Sr alone, in other stacks: the most negative of five caps of unknown dose (Kirsch et al., Applied Physics Letters, 2008), whose shifts were 0.25 to 0.6 V in size (Sivasubramani et al., VLSI Symposium 2007).", "limits": "There is no silicon channel, gate metal or fixed charge, and the layer was put at the interface by hand. The potentials have no explicit long-range electrostatics. PET-MAD's energies favour large dipoles more than r²SCAN's do, so it probably exaggerates differences between layers. The slab's free faces can set its gap. The melt's height is fixed by an assumed volume for each oxide, which the added thickness mostly repeats.", "note": "This is one small glass. Its step scatters from glass to glass by 0.6 to 1.2 V, depending on the layer, so only the mean of many is a prediction. A state's shares are as the DFT code divides it among the atoms, and another division would give other shares.", "zero_of_the_shifts": "The blank only adds HfO₂ to HfO₂, which should shift nothing, yet its vacuum step lies 0.26 ± 0.05 V from that of the stack with no layer, for an unknown cause. So the zero of these shifts is unsure by about that much, and those from the blank were mostly more negative than the measured ones.", "threshold_shift_of_all_cells_V": {"mean": -0.288, "standard_error": 0.073, "cells": 123, "mean_from_the_stack_with_no_layer": -0.022}, "r2SCAN": {"vacuum_step_hafnia_less_silica_eV": -2.167, "slab_gap_eV": 2.495, "highest_filled_state_shares": {"O": 0.95, "Si": 0.04, "Hf": 0.0, "Sr": 0.01, "Sn": 0.0}, "lowest_empty_state_shares": {"O": 0.62, "Si": 0.01, "Hf": 0.05, "Sr": 0.01, "Sn": 0.3}, "threshold_shift_V": 0.574, "largest_force_left_eV_per_angstrom": 0.113, "dopants": {"Sn": {"effective_coordination_number": 4.46, "oxygen_bond_angstrom": 1.99, "share_of_its_oxygens_on_Si": 0.24, "share_of_its_oxygens_on_Hf": 0.52}, "Sr": {"effective_coordination_number": 3.65, "oxygen_bond_angstrom": 2.453, "share_of_its_oxygens_on_Si": 0.71, "share_of_its_oxygens_on_Hf": 0.29}}, "Si_O_Si_bridges": 42, "oxygens_on_one_Si": 12, "O_O_bonds": 0}, "structure_from_the_learned_potentials": {"cell_angstrom": [10.5, 10.5, 29.0], "elements": "O O O Si O O Si O O Si Si Si O O Si Si O Si O Si O Si Si Si O O Si O Si O O O Si Si O O Si O O Si O O Si O O O O O O O O O O Si O Si Si O O Si O O O O O O O O Si O O O O O O O Hf Hf Hf Hf Hf Hf O Hf O Hf O O O O Hf O Hf O O O Hf O O Hf O O O O O O Hf Hf O O O O Hf Hf O O O O O O O O O O Hf O O O O O Hf Hf Hf Hf O Hf O Hf O O O O O Hf O O Sr O O O O O O O O Sn O Sn Sn Sn O Sn O O Sr Sn", "tags": "1001000010000011101111011111001000101000010000101111001100011000011101012112222121111112122211222211221111112121212121112122212122112222121212211111111111111111111111", "positions_angstrom": [[1.878, 10.17, 12.989], [1.394, 6.51, 7.372], [8.62, 4.161, 5.114], [7.65, 9.307, 13.533], [8.257, 10.079, 8.654], [5.277, 7.773, 5.586], [3.845, 8.242, 6.154], [9.301, 0.424, 6.553], [5.138, 8.468, 10.018], [4.896, 7.31, 8.865], [1.675, 0.043, 8.74], [8.517, 4.153, 8.242], [9.757, 8.275, 7.286], [2.667, 0.768, 7.703], [8.194, 9.922, 10.234], [7.22, 3.609, 10.619], [5.346, 2.408, 12.371], [6.628, 7.547, 6.44], [4.584, 6.104, 9.953], [2.747, 0.24, 11.761], [4.108, 2.162, 9.907], [8.648, 1.371, 12.345], [4.367, 3.67, 6.157], [5.579, 9.384, 11.273], [9.92, 1.722, 13.258], [9.298, 6.224, 11.87], [9.803, 7.294, 10.823], [0.653, 8.07, 11.341], [2.022, 5.938, 5.989], [6.277, 7.185, 8.007], [9.126, 0.438, 11.106], [3.202, 4.806, 6.023], [3.911, 0.792, 6.692], [8.727, 9.536, 7.204], [6.505, 2.697, 9.496], [3.847, 7.892, 7.758], [4.594, 9.592, 16.434], [3.892, 2.138, 5.734], [4.679, 3.568, 7.746], [0.535, 7.675, 8.092], [0.061, 2.708, 6.283], [6.334, 4.764, 11.382], [7.195, 4.681, 5.785], [7.486, 8.92, 6.372], [1.434, 8.998, 8.336], [0.747, 5.16, 5.272], [9.886, 6.422, 16.532], [3.81, 9.864, 5.912], [10.367, 6.894, 9.343], [8.012, 2.757, 11.752], [10.104, 2.029, 19.448], [2.794, 1.824, 12.076], [7.202, 4.192, 7.323], [10.064, 4.243, 5.934], [8.595, 8.408, 10.578], [4.809, 5.408, 11.473], [5.148, 2.332, 8.675], [7.341, 6.294, 5.724], [0.371, 0.977, 8.539], [4.058, 2.662, 11.491], [2.157, 0.002, 10.273], [2.702, 7.331, 5.4], [9.688, 4.899, 7.385], [8.979, 2.593, 8.359], [5.714, 4.137, 5.307], [4.877, 6.096, 13.0], [3.679, 4.261, 11.481], [8.237, 4.574, 9.761], [9.943, 1.676, 7.407], [6.461, 8.72, 12.549], [5.21, 1.019, 7.688], [4.252, 10.078, 11.865], [9.936, 0.943, 23.886], [6.034, 5.78, 16.151], [6.43, 1.934, 20.042], [1.187, 3.336, 21.87], [2.94, 4.753, 22.351], [1.187, 2.09, 23.457], [8.193, 7.335, 23.461], [4.472, 6.155, 15.11], [6.439, 4.754, 22.35], [8.144, 3.062, 19.707], [7.995, 1.686, 18.135], [8.142, 8.36, 19.767], [7.945, 3.479, 14.724], [2.994, 0.616, 18.352], [0.681, 3.932, 15.178], [8.198, 8.584, 21.878], [1.134, 4.784, 18.261], [1.189, 5.864, 22.07], [9.94, 9.999, 22.364], [1.19, 8.585, 21.877], [1.269, 3.193, 19.69], [8.213, 9.615, 18.012], [9.943, 8.632, 23.84], [2.938, 8.633, 23.834], [8.188, 2.088, 23.456], [2.936, 3.386, 23.826], [7.333, 8.502, 14.953], [6.275, 5.707, 18.33], [9.937, 3.384, 23.831], [4.688, 0.615, 22.067], [9.841, 9.699, 20.211], [6.461, 7.152, 19.989], [7.83, 7.126, 17.969], [2.913, 7.243, 20.175], [4.692, 8.288, 19.819], [2.964, 5.908, 18.673], [4.69, 5.868, 22.062], [2.062, 2.454, 17.679], [6.436, 3.385, 23.821], [2.901, 4.52, 20.226], [2.936, 10.002, 22.36], [6.4, 0.525, 18.436], [2.943, 6.191, 23.879], [6.413, 4.454, 20.113], [8.19, 0.611, 22.071], [9.908, 4.46, 20.204], [3.006, 9.775, 20.144], [2.883, 1.971, 19.999], [2.938, 0.945, 23.882], [6.477, 9.733, 20.11], [1.186, 0.613, 22.072], [4.686, 3.341, 21.867], [6.438, 10.002, 22.359], [4.767, 1.698, 18.207], [6.44, 6.191, 23.878], [2.684, 5.896, 16.388], [8.194, 3.336, 21.869], [8.191, 5.864, 22.067], [9.797, 0.549, 18.047], [4.691, 3.074, 19.763], [4.687, 2.091, 23.451], [4.691, 7.337, 23.457], [9.939, 6.189, 23.883], [9.94, 4.751, 22.355], [3.25, 0.001, 16.396], [1.19, 7.336, 23.462], [8.139, 4.499, 18.217], [6.441, 8.633, 23.831], [4.643, 6.96, 18.272], [4.689, 8.59, 21.875], [6.436, 0.944, 23.88], [1.191, 8.654, 19.762], [7.609, 0.47, 13.363], [1.141, 10.252, 18.442], [5.796, 2.173, 14.642], [1.715, 7.574, 18.078], [4.682, 9.54, 18.17], [1.557, 7.479, 14.331], [3.971, 4.025, 15.168], [9.208, 8.907, 13.377], [4.537, 4.468, 18.274], [6.69, 10.386, 10.654], [9.957, 7.279, 19.58], [0.634, 8.723, 13.13], [5.932, 0.036, 16.305], [1.144, 7.422, 16.21], [9.771, 5.641, 18.453], [9.686, 2.681, 14.963], [10.051, 1.365, 16.343], [2.318, 3.796, 16.209], [4.437, 8.164, 15.682], [10.341, 9.03, 16.27], [7.717, 5.536, 13.369], [8.562, 8.192, 16.456]]}, "structure_after_r2SCAN": {"cell_angstrom": [10.5, 10.5, 29.0], "elements": "O O O Si O O Si O O Si Si Si O O Si Si O Si O Si O Si Si Si O O Si O Si O O O Si Si O O Si O O Si O O Si O O O O O O O O O O Si O Si Si O O Si O O O O O O O O Si O O O O O O O Hf Hf Hf Hf Hf Hf O Hf O Hf O O O O Hf O Hf O O O Hf O O Hf O O O O O O Hf Hf O O O O Hf Hf O O O O O O O O O O Hf O O O O O Hf Hf Hf Hf O Hf O Hf O O O O O Hf O O Sr O O O O O O O O Sn O Sn Sn Sn O Sn O O Sr Sn", "tags": "1001000010000011101111011111001000101000010000101111001100011000011101012112222121111112122211222211221111112121212121112122212122112222121212211111111111111111111111", "positions_angstrom": [[1.699, 10.356, 12.957], [1.394, 6.51, 7.372], [8.62, 4.161, 5.114], [7.347, 9.454, 13.473], [8.257, 10.079, 8.654], [5.277, 7.773, 5.586], [3.845, 8.242, 6.154], [9.301, 0.424, 6.553], [4.968, 8.458, 10.031], [4.896, 7.31, 8.865], [1.675, 0.043, 8.74], [8.517, 4.153, 8.242], [9.757, 8.275, 7.286], [2.667, 0.768, 7.703], [8.02, 9.818, 10.187], [7.189, 3.672, 10.597], [5.325, 2.456, 12.266], [6.628, 7.547, 6.44], [4.6, 6.055, 9.849], [2.643, 0.359, 11.756], [4.072, 2.158, 9.872], [8.513, 1.348, 12.242], [4.367, 3.67, 6.157], [5.398, 9.446, 11.209], [9.811, 1.636, 13.146], [9.366, 6.293, 11.856], [9.667, 7.34, 10.722], [0.302, 8.469, 11.108], [2.022, 5.938, 5.989], [6.277, 7.185, 8.007], [8.976, 0.24, 11.152], [3.202, 4.806, 6.023], [3.911, 0.792, 6.692], [8.727, 9.536, 7.204], [6.48, 2.741, 9.492], [3.847, 7.892, 7.758], [4.27, 9.959, 15.992], [3.892, 2.138, 5.734], [4.679, 3.568, 7.746], [0.535, 7.675, 8.092], [0.061, 2.708, 6.283], [6.322, 4.822, 11.397], [7.195, 4.681, 5.785], [7.486, 8.92, 6.372], [1.434, 8.998, 8.336], [0.747, 5.16, 5.272], [9.641, 6.74, 16.093], [3.81, 9.864, 5.912], [10.345, 6.878, 9.323], [8.008, 2.74, 11.63], [9.788, 2.4, 19.058], [2.74, 1.939, 12.046], [7.202, 4.192, 7.323], [10.064, 4.243, 5.934], [8.279, 8.253, 10.473], [4.783, 5.449, 11.371], [5.148, 2.332, 8.675], [7.341, 6.294, 5.724], [0.371, 0.977, 8.539], [4.02, 2.712, 11.421], [2.106, 0.058, 10.277], [2.702, 7.331, 5.4], [9.688, 4.899, 7.385], [8.979, 2.593, 8.359], [5.714, 4.137, 5.307], [4.775, 6.31, 12.783], [3.661, 4.307, 11.42], [8.214, 4.622, 9.744], [9.943, 1.676, 7.407], [6.264, 8.782, 12.466], [5.21, 1.019, 7.688], [4.123, 10.159, 11.868], [9.619, 1.326, 23.431], [5.858, 6.125, 15.795], [6.113, 2.296, 19.599], [0.87, 3.719, 21.415], [2.622, 5.136, 21.896], [0.87, 2.474, 23.002], [7.876, 7.718, 23.006], [4.276, 6.488, 14.782], [6.122, 5.137, 21.895], [7.84, 3.401, 19.266], [7.692, 1.998, 17.711], [7.85, 8.709, 19.352], [7.885, 3.807, 14.428], [2.688, 0.975, 17.916], [0.585, 4.217, 14.652], [7.881, 8.968, 21.423], [0.813, 5.172, 17.851], [0.872, 6.247, 21.615], [9.623, 10.382, 21.909], [0.873, 8.968, 21.422], [0.961, 3.564, 19.246], [7.898, 9.923, 17.597], [9.626, 9.014, 23.385], [2.621, 9.016, 23.379], [7.871, 2.471, 23.001], [2.62, 3.769, 23.371], [6.925, 8.775, 14.9], [5.992, 6.059, 17.941], [9.62, 3.767, 23.376], [4.371, 0.998, 21.612], [9.515, 10.082, 19.76], [6.156, 7.527, 19.558], [7.665, 7.377, 17.639], [2.61, 7.598, 19.75], [4.378, 8.65, 19.373], [2.674, 6.259, 18.242], [4.373, 6.251, 21.608], [1.82, 2.859, 17.271], [6.119, 3.768, 23.366], [2.598, 4.877, 19.78], [2.619, 10.384, 21.905], [6.081, 0.865, 18.007], [2.626, 6.574, 23.424], [6.106, 4.819, 19.676], [7.873, 0.994, 21.616], [9.576, 4.841, 19.764], [2.732, 10.138, 19.7], [2.564, 2.33, 19.573], [2.621, 1.328, 23.427], [6.163, 10.094, 19.674], [0.869, 0.996, 21.618], [4.369, 3.724, 21.412], [6.121, 10.385, 21.904], [4.462, 2.056, 17.774], [6.123, 6.574, 23.423], [2.442, 6.208, 15.991], [7.877, 3.719, 21.414], [7.874, 6.247, 21.612], [9.491, 0.871, 17.704], [4.369, 3.425, 19.32], [4.37, 2.474, 22.996], [4.374, 7.72, 23.002], [9.622, 6.572, 23.428], [9.623, 5.134, 21.9], [2.925, 0.366, 15.972], [0.873, 7.719, 23.007], [7.842, 4.796, 17.768], [6.124, 9.016, 23.376], [4.358, 7.306, 17.844], [4.372, 8.973, 21.42], [6.119, 1.328, 23.425], [0.905, 9.006, 19.318], [7.417, 0.58, 13.272], [0.852, 10.633, 18.07], [5.72, 2.585, 14.521], [1.499, 7.961, 17.64], [4.369, 9.892, 17.721], [1.22, 7.713, 13.92], [3.836, 4.367, 14.817], [8.869, 8.849, 13.432], [4.245, 4.813, 17.829], [6.532, 10.386, 10.536], [9.714, 7.654, 19.141], [0.264, 9.095, 12.896], [5.603, 0.42, 15.885], [0.918, 7.752, 15.798], [9.445, 5.992, 18.029], [9.599, 2.961, 14.588], [9.886, 1.763, 16.076], [2.152, 4.127, 15.773], [4.11, 8.519, 15.272], [10.124, 9.376, 15.974], [7.652, 5.967, 13.304], [8.389, 8.482, 16.131]]}, "run_times": ["melt and quench of 2 cells with the learned potential PET-MAD, 64 runs (166 atoms): 2,169 to 5,450 s each on 4 vCPUs (AMD EPYC, Intel Xeon).", "r²SCAN relaxation, 127 runs (166 atoms): 110 to 1,096 s each on 16 vCPUs (AMD EPYC, Intel Xeon).", "HSE06 single point, 4 runs (166 atoms): 696 to 1,161 s each on 16 vCPUs (Intel Xeon)."]}